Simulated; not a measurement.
{"formula": "C14H8Br6", "space_group": "P-1", "property": "orbital make-up of the electronic states", "method": {"name": "r²SCAN+rVV10, with Löwdin's projections of the states", "program": "our DFT code", "known_error": "In our tests on 61 crystals, our DFT code and VASP agreed within 0.05 eV on a centre and 1 point on a share nine times in ten, but another choice of orbitals often changes a share by 10 to 60% of itself, and typically moves a centre by 0.1 eV, or by 0.3 for an early metal's d and 0.7 for a metal's p."}, "notes": ["Our DFT code projects the states on free atoms' orbitals, made orthogonal by Löwdin's method, and our own script averages over energy, so counts and shares are approximate.", "A shell's centre is the mean energy of the middle 80% of its filled states, over all its element's atoms, and its marks are the means around their 10% and 90% points. Its count includes its share of the bonds, so a formally empty shell has one too.", "Energies are from the valence-band top, and states are counted down to −12 eV, or −17 for C 2p and Br 4p. A shell may have gaps between its marks, so its centre is a mean and needn't be a level. Weight in a distant band can pull a mark far out, and the centre too.", "The shares of the highest filled and the lowest empty state are means over any states that are degenerate with them. Those within 0.3 eV can differ, since a flatter band nearby can outweigh that state.", "The rest of the states lies in shells that aren't named, such as most elements' outer s, or in no orbital, as between the atoms.", "These states are calculated without spin–orbit coupling, which would split Br 4p.", "The remaining notes are on the crystal's structure and ground state.", "In a crystal of molecules, the gap in r²SCAN+rVV10 was typically 35 to 45% narrower than by G₀W₀ in our tests."], "values": {"filled_shells": {"C 2p": {"electrons_per_atom": 3.0, "centre_eV": null, "lower_mark_eV": null, "upper_mark_eV": -1.7}, "H 1s": {"electrons_per_atom": 0.7, "centre_eV": -6.05, "lower_mark_eV": -10.2, "upper_mark_eV": -3.0}, "Br 4p": {"electrons_per_atom": 5.1, "centre_eV": -2.39, "lower_mark_eV": -5.6, "upper_mark_eV": -1.2}}, "shares_within_0.3_eV_of_the_valence_band_top_percent": {"C 2p": 73, "Br 4p": 26, "the rest": 1}, "shares_within_0.3_eV_of_the_conduction_band_bottom_percent": {"C 2p": 72, "Br 4p": 19, "H 1s": 1, "the rest": 8}, "shares_of_the_highest_filled_state_percent": {"C 2p": 79, "Br 4p": 20, "the rest": 1}, "shares_of_the_lowest_empty_state_percent": {"C 2p": 70, "Br 4p": 20, "H 1s": 1, "the rest": 8}}, "structure": {"cell": {"a": 7.751, "b": 8.323, "c": 13.182, "alpha": 79.35, "beta": 81.62, "gamma": 73.45}, "sites": [["C", "2i", 0.0074, 0.2178, 0.4827], ["C", "2i", 0.0155, 0.8052, 0.4109], ["C", "2i", 0.0804, 0.6084, 0.6858], ["C", "2i", 0.0961, 0.6367, 0.5761], ["C", "2i", 0.1403, 0.6816, 0.3584], ["C", "2i", 0.1819, 0.4546, 0.8565], ["C", "2i", 0.1893, 0.4704, 0.7422], ["C", "2i", 0.2268, 0.5125, 0.5228], ["C", "2i", 0.2433, 0.5388, 0.4133], ["C", "2i", 0.3193, 0.3456, 0.6897], ["C", "2i", 0.3347, 0.3696, 0.5824], ["C", "2i", 0.3628, 0.3722, 0.8983], ["C", "2i", 0.4405, 0.1961, 0.7496], ["C", "2i", 0.4415, 0.201, 0.8646], ["H", "2i", 0.0648, 0.0821, 0.6329], ["H", "2i", 0.1059, 0.1236, 0.4427], ["H", "2i", 0.1198, 0.5748, 0.8842], ["H", "2i", 0.1548, 0.6984, 0.2743], ["H", "2i", 0.3394, 0.4442, 0.3725], ["H", "2i", 0.3525, 0.3628, 0.9824], ["H", "2i", 0.3612, 0.1206, 0.9109], ["H", "2i", 0.4237, 0.8285, 0.2905], ["Br", "2i", 0.0081, 0.3171, 0.9235], ["Br", "2i", 0.0987, 0.2319, 0.2423], ["Br", "2i", 0.3172, 0.9103, 0.0902], ["Br", "2i", 0.3758, 0.9789, 0.7465], ["Br", "2i", 0.4969, 0.7946, 0.4899], ["Br", "2i", 0.4878, 0.4671, 0.1532]], "relaxed_in": "r²SCAN+rVV10", "starting_structure": "a measured one from the Crystallography Open Database"}, "ground_state": {"method": "r²SCAN+rVV10", "program": "our DFT code", "energy_above_hull_meV_per_atom": 163, "magnetic_order": "none"}, "notes_on_the_results": {"notes": ["Part of C 2p lies far down, among the s bands, which pull its lower mark down to −12.6 eV, and can pull its centre too, which comes out at −5.96 eV, so neither is given as a value."]}, "run_times": {"this_property": ["Our DFT code, r²SCAN+rVV10 single point with density of states (56 atoms, 48 k-points, 280-point k-mesh for the density of states): 5.0 min on 16 vCPUs (Intel Xeon)."]}}